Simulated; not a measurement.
{"material": "HfRh on SiGe(001)", "family": "metallic compounds on silicon and germanium", "design": {"semiconductor": "SiGe", "face": "(001)", "contact": "HfRh"}, "name": "HfRh on SiGe(001)", "semiconductor": "SiGe", "semiconductor_face": "(001)", "contact": "HfRh", "contact_structure": "relaxed from COD 1522742", "contact_space_group": "Pm-3m", "spin": "none, so any magnetic order is left out", "terminating_element": null, "segregated_element": null, "method": "Periodic cells of alternating semiconductor and contact, each with two interfaces and its own orientation of the contact, which takes the strain. The learned potential PET-MAD chose each cell's endings and arrangement. Our DFT code then relaxed all but the semiconductor's middle in r²SCAN (PAW, 480 eV). A barrier joins r²SCAN's Fermi level to the bulk's HSE06 band edges through the electrostatic potential in that middle, with spin–orbit coupling in the valence edge. It and the interface energy are means of the cell's two interfaces. The interface energy is against the bulk semiconductor and the strained contact, whose strain energy is the learned potential's, at the chemical potentials given, which are in the middle of any range that is left free, and against the pure element for any added atoms. That with no reservoir has each cell at the potentials that favour it least, of those that the two crystals allow. A relaxation has settled once its forces are under 0.12 eV/Å and the next step promises under 0.03 eV, or once they are under 0.35 eV/Å and two steps have gained under 0.03 eV.", "check_against_measurements": {"summary": "This method failed its comparison with measurements on such contacts. Against published barriers of 12 compound contacts on Si and Ge, half of them sputtered nitrides and most with one reading, it was 0.30 eV off (root mean square). The difference between two contacts was 0.36 eV off, which is worse than the 0.26 eV of predicting none, and had the right sign in only 7 of 18 pairs that differ by 0.2 eV or more. Three of the nitrides, including the worst miss, had an amorphous layer at the interface, which the calculation lacks, but it fails without them too. SiGe and interface energies are unchecked. So these values are this method's, and aren't known to be a real contact's.", "properties": {}}, "notes": ["every interface is clean and at 0 K; the search lets the outer 3 to 4 Å of each crystal mix, which for a reactive metal can take up most or all of the contact, as that may be only 11 Å thick", "the search is short and can miss the lowest arrangement, and the barriers have no image lowering or band bending", "the k-mesh is shifted to leave out the zone's centre, so states at a band's very edge aren't sampled; a negative barrier means that the Fermi level lies in the band, and its size is rough", "VASP supplied the band edges' small steps from the k-mesh to the true extrema, and the spin–orbit shift", "SiGe is an ordered crystal, which stands for the alloy with equal parts"], "caution": "Some of these results are doubtful; see the notes after them.", "electron_barrier_eV": 0.65, "hole_barrier_eV": 0.38, "hse06_band_gap_eV": 1.03, "interface_energy_J_per_m2": 0.26, "interface_energy_with_no_reservoir_J_per_m2": 0.59, "values_are": "means over the cells", "cells_without_a_result": 0, "barrier_standard_error_eV": 0.07, "barrier_standard_error_is": "from the 0.14 eV by which such a contact's cells usually scatter", "chemical_potentials_against_the_elements_eV": {"Si": 0.01, "Ge": 0.01, "Hf": -0.87, "Rh": -0.87}, "cells": [{"contact_face": "(111)", "contact_strains_percent": [2.2, -1.6], "area_angstrom2": 92.2, "formula": "Ge48Hf30Rh37Si52", "electron_barrier_eV": 0.71, "hole_barrier_eV": 0.33, "interface_energy_J_per_m2": 0.22, "rough_electron_barriers_at_the_semiconductors_upper_and_lower_faces_from_the_field_in_its_middle_eV": [0.65, 0.77], "k_mesh": [4, 2, 1], "largest_force_eV_per_angstrom": 0.092, "relaxation_settled": true, "thickest_mixed_layer_angstrom": 1.1, "contact_atoms": 67, "contact_atoms_over_3.6_angstrom_from_the_semiconductors": 36, "structure_from_the_learned_potential": {"lattice_angstrom": [[-7.841, 0.0, 0.0], [-3.921, -11.762, 0.0], [-5.477, -5.277, 34.994]], "species": ["Hf", "Hf", "Hf", "Hf", "Hf", "Rh", "Rh", "Rh", "Rh", "Rh", "Hf", "Hf", "Hf", "Hf", "Hf", "Rh", "Rh", "Rh", "Rh", "Rh", "Si", "Si", "Rh", "Si", "Si", "Ge", "Ge", "Ge", "Ge", "Ge", "Ge", "Si", "Si", "Si", "Si", "Si", "Si", "Ge", "Ge", "Ge", "Ge", "Ge", "Ge", "Si", "Si", "Si", "Si", "Si", "Si", "Ge", "Ge", "Ge", "Ge", "Ge", "Ge", "Si", "Si", "Si", "Si", "Si", "Si", "Ge", "Ge", "Ge", "Ge", "Ge", "Ge", "Si", "Si", "Si", "Si", "Si", "Si", "Ge", "Ge", "Ge", "Ge", "Ge", "Ge", "Si", "Si", "Si", "Si", "Si", "Si", "Ge", "Ge", "Ge", "Ge", "Ge", "Ge", "Si", "Si", "Si", "Si", "Si", "Si", "Ge", "Ge", "Ge", "Ge", "Ge", "Ge", "Si", "Si", "Si", "Si", "Si", "Si", "Ge", "Ge", "Ge", "Rh", "Ge", "Ge", "Ge", "Si", "Si", "Si", "Si", "Si", "Si", "Rh", "Rh", "Rh", "Rh", "Rh", "Hf", "Hf", "Hf", "Hf", "Hf", "Rh", "Rh", "Rh", "Rh", "Rh", "Hf", "Hf", "Hf", "Hf", "Hf", "Rh", "Rh", "Rh", "Rh", "Rh", "Hf", "Hf", "Hf", "Hf", "Hf", "Rh", "Rh", "Rh", "Rh", "Rh", "Hf", "Hf", "Hf", "Hf", "Hf", "Rh", "Rh", "Rh", "Rh", "Rh"], "cartesian_positions_angstrom": [[-7.21, -0.706, -15.148], [-3.289, -3.186, -15.15], [-7.168, -5.449, -15.363], [-7.164, -10.215, -15.395], [-3.29, -7.834, -15.411], [-8.475, -7.846, -14.879], [-4.529, -5.583, -14.482], [-4.537, -10.076, -14.514], [-4.57, -0.584, -14.333], [-8.511, -3.321, -14.319], [-5.795, -2.878, -13.057], [-1.864, -1.022, -13.064], [-6.058, -7.835, -13.41], [-1.844, -5.876, -13.302], [-9.68, -9.794, -13.31], [-6.933, -10.419, -12.715], [-3.053, -3.558, -12.543], [-6.941, -5.242, -12.69], [-6.962, -0.345, -12.542], [-3.623, -7.833, -12.49], [-4.596, -10.289, -12.137], [-4.606, -5.365, -12.112], [-8.242, -7.834, -12.113], [-4.601, -0.239, -11.892], [-8.539, -3.661, -11.883], [-7.784, -1.787, -10.582], [-3.856, -2.113, -10.581], [-7.826, -6.125, -10.458], [-7.833, -9.556, -10.467], [-3.912, -9.129, -10.165], [-3.907, -6.542, -10.161], [-1.924, -1.861, -9.142], [-5.846, -2.049, -9.15], [-9.755, -9.776, -9.028], [-9.75, -5.9, -9.022], [-5.937, -9.672, -8.97], [-5.931, -6.001, -8.964], [-1.956, -3.861, -7.716], [-5.878, -0.054, -7.718], [-5.881, -3.956, -7.68], [-5.881, -11.715, -7.679], [-9.735, -7.84, -7.582], [-5.936, -7.839, -7.47], [-7.868, -7.84, -6.15], [-7.849, -3.919, -6.277], [-3.893, -7.841, -6.226], [-3.91, -3.913, -6.28], [-3.929, 0.002, -6.277], [0.009, -0.004, -6.28], [-7.841, -5.881, -4.852], [-7.841, -1.96, -4.852], [-3.921, -5.881, -4.852], [-3.921, -1.96, -4.852], [-7.841, -9.802, -4.852], [-3.921, -9.802, -4.852], [-5.881, -9.802, -3.465], [-5.881, -5.881, -3.465], [-9.802, -9.802, -3.465], [-1.96, -5.881, -3.465], [-1.96, -1.96, -3.465], [-5.881, -1.96, -3.465], [-5.881, -7.841, -2.079], [-5.881, -3.921, -2.079], [-9.802, -7.841, -2.079], [-1.96, -3.921, -2.079], [-5.881, -11.762, -2.079], [-9.802, -11.762, -2.079], [-3.921, -11.762, -0.693], [-3.921, -7.841, -0.693], [-7.841, -11.762, -0.693], [-7.841, -7.841, -0.693], [-7.841, -3.921, -0.693], [-3.921, -3.921, -0.693], [-3.921, -9.802, 0.693], [-3.921, -5.881, 0.693], [-7.841, -9.802, 0.693], [-7.841, -5.881, 0.693], [-7.841, -1.96, 0.693], [-3.921, -1.96, 0.693], [-5.881, -1.96, 2.079], [-9.802, -9.802, 2.079], [-1.96, -1.96, 2.079], [-5.881, -9.802, 2.079], [-5.881, -5.881, 2.079], [-1.96, -5.881, 2.079], [-9.802, -11.762, 3.465], [-9.802, -7.841, 3.465], [-5.881, -11.762, 3.465], [-5.881, -7.841, 3.465], [-5.881, -3.921, 3.465], [-1.96, -3.921, 3.465], [-3.921, -3.921, 4.852], [-7.841, -11.762, 4.852], [-7.841, -3.921, 4.852], [-3.921, -11.762, 4.852], [-3.921, -7.841, 4.852], [-7.841, -7.841, 4.852], [-3.908, -1.932, 6.198], [-7.867, -9.839, 6.275], [-7.817, -1.949, 6.247], [-4.05, -9.789, 6.309], [-3.831, -5.89, 6.171], [-7.778, -5.892, 6.284], [-5.713, -5.746, 7.587], [-1.973, -1.972, 7.583], [-5.822, -1.801, 7.615], [-1.939, -5.986, 7.647], [-9.886, -9.872, 7.622], [-6.008, -9.818, 7.861], [-2.196, -3.954, 8.86], [-5.695, -3.747, 8.924], [-9.649, -7.976, 9.015], [-7.229, -8.638, 9.561], [-5.19, -7.378, 9.257], [-1.875, -0.14, 9.15], [-5.863, 0.013, 9.188], [-7.85, -4.418, 9.702], [-7.362, -6.433, 10.695], [-7.642, -10.797, 10.512], [-7.749, -0.99, 10.586], [-3.897, -3.785, 10.68], [-3.589, -8.355, 10.83], [-1.401, -3.399, 11.343], [-5.173, -1.614, 11.366], [-9.047, -8.232, 11.507], [-4.845, -6.029, 11.578], [-4.739, -10.54, 11.469], [-6.464, -3.81, 11.94], [-2.546, -1.142, 11.912], [-6.213, -8.446, 12.097], [-10.07, -10.752, 11.989], [-2.245, -5.888, 12.074], [-7.539, -10.6, 13.134], [-7.459, -6.204, 13.228], [-7.735, -1.351, 13.001], [-3.76, -3.634, 13.129], [-3.57, -8.32, 13.278], [-4.901, -6.031, 14.167], [-5.042, -1.362, 13.944], [-4.886, -10.746, 14.038], [-8.934, -3.613, 14.002], [-8.819, -8.359, 14.178], [-2.253, -5.946, 14.821], [-6.357, -3.684, 14.777], [-2.437, -1.285, 14.741], [-10.146, -10.787, 14.805], [-6.118, -8.401, 15.036], [-7.522, -10.706, 15.903], [-3.535, -8.387, 16.025], [-7.51, -6.02, 16.001], [-3.669, -3.69, 15.91], [-7.496, -1.348, 15.859], [-8.666, -8.367, 17.025], [-4.829, -6.126, 17.022], [-8.864, -3.726, 16.76], [-4.889, -1.215, 16.802], [-4.889, -10.754, 16.802], [-2.253, -1.352, 17.574], [-10.086, -10.688, 17.767], [-6.12, -8.376, 17.909], [-2.224, -6.087, 17.881], [-6.177, -3.716, 17.737], [-7.466, -10.746, 18.763], [-3.529, -8.231, 19.19], [-7.444, -6.213, 19.155], [-3.557, -3.754, 18.734], [-7.398, -1.305, 18.664]]}, "structure_relaxed_in_r2scan": {"lattice_angstrom": [[-7.841, 0.0, 0.0], [-3.921, -11.762, 0.0], [-5.108, -5.191, 35.015]], "species": ["Hf", "Hf", "Hf", "Hf", "Hf", "Rh", "Rh", "Rh", "Rh", "Rh", "Hf", "Hf", "Hf", "Hf", "Hf", "Rh", "Rh", "Rh", "Rh", "Rh", "Si", "Si", "Rh", "Si", "Si", "Ge", "Ge", "Ge", "Ge", "Ge", "Ge", "Si", "Si", "Si", "Si", "Si", "Si", "Ge", "Ge", "Ge", "Ge", "Ge", "Ge", "Si", "Si", "Si", "Si", "Si", "Si", "Ge", "Ge", "Ge", "Ge", "Ge", "Ge", "Si", "Si", "Si", "Si", "Si", "Si", "Ge", "Ge", "Ge", "Ge", "Ge", "Ge", "Si", "Si", "Si", "Si", "Si", "Si", "Ge", "Ge", "Ge", "Ge", "Ge", "Ge", "Si", "Si", "Si", "Si", "Si", "Si", "Ge", "Ge", "Ge", "Ge", "Ge", "Ge", "Si", "Si", "Si", "Si", "Si", "Si", "Ge", "Ge", "Ge", "Ge", "Ge", "Ge", "Si", "Si", "Si", "Si", "Si", "Si", "Ge", "Ge", "Ge", "Rh", "Ge", "Ge", "Ge", "Si", "Si", "Si", "Si", "Si", "Si", "Rh", "Rh", "Rh", "Rh", "Rh", "Hf", "Hf", "Hf", "Hf", "Hf", "Rh", "Rh", "Rh", "Rh", "Rh", "Hf", "Hf", "Hf", "Hf", "Hf", "Rh", "Rh", "Rh", "Rh", "Rh", "Hf", "Hf", "Hf", "Hf", "Hf", "Rh", "Rh", "Rh", "Rh", "Rh", "Hf", "Hf", "Hf", "Hf", "Hf", "Rh", "Rh", "Rh", "Rh", "Rh"], "cartesian_positions_angstrom": [[-7.292, -0.847, -15.204], [-3.368, -3.17, -15.182], [-7.31, -5.535, -15.408], [-7.322, -10.224, -15.463], [-3.469, -7.895, -15.272], [-8.609, -7.895, -14.781], [-4.641, -5.491, -14.457], [-4.713, -10.382, -14.581], [-4.647, -0.642, -14.373], [-8.565, -3.34, -14.373], [-5.874, -2.907, -13.074], [-1.936, -1.001, -13.109], [-6.127, -7.842, -13.336], [-1.949, -5.849, -13.304], [-9.808, -9.837, -13.313], [-7.051, -10.412, -12.764], [-3.144, -3.543, -12.557], [-7.054, -5.255, -12.716], [-7.086, -0.346, -12.568], [-3.677, -7.746, -12.349], [-4.69, -10.202, -12.216], [-4.72, -5.385, -12.095], [-8.311, -7.831, -12.07], [-4.695, -0.292, -11.948], [-8.606, -3.606, -11.943], [-7.782, -1.787, -10.58], [-3.862, -2.1, -10.573], [-7.777, -6.168, -10.43], [-7.786, -9.518, -10.455], [-3.881, -9.12, -10.19], [-3.902, -6.484, -10.114], [-1.914, -1.851, -9.133], [-5.842, -2.062, -9.134], [-9.722, -9.795, -9.044], [-9.712, -5.87, -9.018], [-5.896, -9.686, -8.972], [-5.917, -5.986, -8.918], [-1.946, -3.85, -7.705], [-5.87, -0.053, -7.718], [-5.878, -3.947, -7.652], [-5.869, -11.715, -7.668], [-9.734, -7.841, -7.605], [-5.921, -7.852, -7.465], [-7.862, -7.845, -6.152], [-7.845, -3.918, -6.264], [-3.881, -7.843, -6.223], [-3.902, -3.912, -6.27], [-3.923, 0.005, -6.274], [0.019, -0.006, -6.273], [-7.841, -5.881, -4.852], [-7.841, -1.96, -4.852], [-3.921, -5.881, -4.852], [-3.921, -1.96, -4.852], [-7.841, -9.802, -4.852], [-3.921, -9.802, -4.852], [-5.881, -9.802, -3.465], [-5.881, -5.881, -3.465], [-9.802, -9.802, -3.465], [-1.96, -5.881, -3.465], [-1.96, -1.96, -3.465], [-5.881, -1.96, -3.465], [-5.881, -7.841, -2.079], [-5.881, -3.921, -2.079], [-9.802, -7.841, -2.079], [-1.96, -3.921, -2.079], [-5.881, -11.762, -2.079], [-9.802, -11.762, -2.079], [-3.921, -11.762, -0.693], [-3.921, -7.841, -0.693], [-7.841, -11.762, -0.693], [-7.841, -7.841, -0.693], [-7.841, -3.921, -0.693], [-3.921, -3.921, -0.693], [-3.921, -9.802, 0.693], [-3.921, -5.881, 0.693], [-7.841, -9.802, 0.693], [-7.841, -5.881, 0.693], [-7.841, -1.96, 0.693], [-3.921, -1.96, 0.693], [-5.881, -1.96, 2.079], [-9.802, -9.802, 2.079], [-1.96, -1.96, 2.079], [-5.881, -9.802, 2.079], [-5.881, -5.881, 2.079], [-1.96, -5.881, 2.079], [-9.802, -11.762, 3.465], [-9.802, -7.841, 3.465], [-5.881, -11.762, 3.465], [-5.881, -7.841, 3.465], [-5.881, -3.921, 3.465], [-1.96, -3.921, 3.465], [-3.921, -3.921, 4.852], [-7.841, -11.762, 4.852], [-7.841, -3.921, 4.852], [-3.921, -11.762, 4.852], [-3.921, -7.841, 4.852], [-7.841, -7.841, 4.852], [-3.915, -1.934, 6.201], [-7.892, -9.842, 6.275], [-7.833, -1.946, 6.235], [-4.055, -9.78, 6.311], [-3.796, -5.895, 6.169], [-7.775, -5.895, 6.28], [-5.696, -5.758, 7.551], [-1.977, -1.934, 7.592], [-5.851, -1.864, 7.59], [-1.923, -5.985, 7.675], [-9.914, -9.892, 7.643], [-6.017, -9.793, 7.828], [-2.212, -3.931, 8.87], [-5.706, -3.795, 8.922], [-9.558, -7.998, 9.042], [-7.209, -8.762, 9.67], [-5.286, -7.372, 9.246], [-1.932, -0.084, 9.18], [-6.013, -0.053, 9.152], [-7.859, -4.487, 9.711], [-7.345, -6.495, 10.731], [-7.857, -10.929, 10.474], [-7.827, -1.025, 10.618], [-3.952, -3.729, 10.693], [-3.663, -8.257, 10.82], [-1.42, -3.39, 11.307], [-5.209, -1.462, 11.391], [-9.121, -8.276, 11.514], [-4.866, -6.051, 11.603], [-4.876, -10.391, 11.291], [-6.491, -3.794, 11.96], [-2.594, -1.189, 11.895], [-6.312, -8.474, 12.264], [-10.278, -10.685, 12.036], [-2.241, -5.906, 12.132], [-7.741, -10.807, 13.009], [-7.489, -6.266, 13.282], [-7.783, -1.326, 13.004], [-3.827, -3.521, 13.099], [-3.645, -8.321, 13.267], [-4.85, -5.992, 14.193], [-5.086, -1.336, 14.01], [-5.042, -10.767, 13.965], [-8.994, -3.665, 13.957], [-8.821, -8.452, 14.245], [-2.19, -6.19, 15.002], [-6.411, -3.603, 14.711], [-2.432, -1.308, 14.792], [-10.34, -10.852, 14.726], [-6.1, -8.304, 15.114], [-7.565, -10.754, 15.916], [-3.469, -8.5, 16.04], [-7.383, -5.95, 16.02], [-3.668, -3.667, 15.895], [-7.484, -1.366, 15.895], [-8.532, -8.298, 17.107], [-4.618, -6.118, 17.068], [-8.929, -3.64, 16.59], [-4.685, -1.302, 17.026], [-4.963, -10.84, 16.602], [-2.11, -1.342, 17.66], [-9.945, -10.719, 17.788], [-5.932, -8.421, 17.867], [-2.027, -6.013, 17.846], [-6.036, -3.671, 17.759], [-7.276, -10.73, 18.761], [-3.194, -8.295, 19.03], [-7.143, -6.14, 18.968], [-3.38, -3.697, 18.734], [-7.104, -1.24, 18.849]]}}, {"contact_face": "(210)", "contact_strains_percent": [4.4, -6.7], "area_angstrom2": 92.2, "formula": "Ge49Hf30Rh36Si55", "electron_barrier_eV": 0.68, "hole_barrier_eV": 0.36, "interface_energy_J_per_m2": 0.15, "rough_electron_barriers_at_the_semiconductors_upper_and_lower_faces_from_the_field_in_its_middle_eV": [0.54, 0.82], "k_mesh": [4, 2, 1], "largest_force_eV_per_angstrom": 0.187, "relaxation_settled": true, "thickest_mixed_layer_angstrom": 2.6, "contact_atoms": 66, "contact_atoms_over_3.6_angstrom_from_the_semiconductors": 26, "structure_from_the_learned_potential": {"lattice_angstrom": [[-7.841, 0.0, 0.0], [-3.921, -11.762, 0.0], [-0.977, 5.67, 35.654]], "species": ["Rh", "Rh", "Rh", "Rh", "Hf", "Hf", "Hf", "Hf", "Rh", "Rh", "Rh", "Rh", "Si", "Hf", "Hf", "Hf", "Si", "Rh", "Rh", "Rh", "Si", "Si", "Si", "Rh", "Si", "Ge", "Ge", "Ge", "Ge", "Ge", "Ge", "Ge", "Si", "Si", "Si", "Si", "Si", "Si", "Ge", "Ge", "Ge", "Ge", "Ge", "Ge", "Si", "Si", "Si", "Si", "Si", "Si", "Ge", "Ge", "Ge", "Ge", "Ge", "Ge", "Si", "Si", "Si", "Si", "Si", "Si", "Ge", "Ge", "Ge", "Ge", "Ge", "Ge", "Si", "Si", "Si", "Si", "Si", "Si", "Ge", "Ge", "Ge", "Ge", "Ge", "Ge", "Si", "Si", "Si", "Si", "Si", "Si", "Ge", "Ge", "Ge", "Ge", "Ge", "Ge", "Si", "Si", "Si", "Si", "Si", "Si", "Ge", "Ge", "Ge", "Ge", "Ge", "Ge", "Si", "Si", "Si", "Si", "Si", "Si", "Ge", "Ge", "Ge", "Ge", "Ge", "Ge", "Si", "Hf", "Si", "Rh", "Si", "Si", "Rh", "Si", "Rh", "Rh", "Hf", "Hf", "Si", "Si", "Rh", "Rh", "Rh", "Rh", "Hf", "Hf", "Hf", "Hf", "Rh", "Rh", "Rh", "Rh", "Hf", "Hf", "Hf", "Hf", "Rh", "Rh", "Rh", "Rh", "Hf", "Hf", "Hf", "Hf", "Rh", "Rh", "Rh", "Rh", "Hf", "Hf", "Hf", "Hf", "Rh", "Rh", "Rh", "Rh", "Hf", "Hf", "Hf", "Hf"], "cartesian_positions_angstrom": [[-3.132, -5.394, -15.786], [-4.211, -2.498, -15.823], [-10.057, -8.3, -15.626], [-9.394, -11.412, -15.374], [-6.868, -1.94, -14.934], [-4.686, -7.833, -14.734], [-4.171, -10.824, -14.887], [-5.538, -4.796, -14.492], [-1.683, -1.548, -14.403], [-7.556, -6.948, -14.246], [-8.353, -4.191, -14.256], [-6.938, -10.792, -14.004], [-2.896, -3.62, -13.884], [-2.282, -6.199, -13.344], [-9.474, -9.549, -13.222], [-4.284, -1.332, -13.214], [-6.864, -8.713, -12.889], [-7.143, -0.521, -12.651], [-4.748, -9.774, -12.547], [-5.319, -6.786, -12.48], [-6.72, -3.06, -12.438], [-5.603, -12.016, -12.403], [-7.413, -5.449, -12.364], [-4.435, -4.02, -12.128], [-3.33, -7.972, -11.687], [-9.139, -11.525, -11.2], [-7.877, -8.85, -10.538], [-3.996, -2.101, -10.516], [-3.88, -5.736, -10.484], [-7.728, -1.896, -10.534], [-7.824, -6.321, -10.19], [-3.919, -9.754, -10.207], [-1.954, -1.953, -9.219], [-9.674, -9.901, -9.105], [-6.017, -9.69, -9.077], [-1.992, -5.908, -8.98], [-5.869, -1.954, -8.996], [-5.805, -5.913, -8.981], [-1.997, 0.012, -7.757], [-1.946, -3.872, -7.689], [-9.833, -7.894, -7.622], [-5.889, -3.925, -7.626], [-5.857, -7.837, -7.56], [-5.846, -0.019, -7.585], [-7.864, -7.839, -6.24], [-7.853, -3.918, -6.25], [-3.906, -7.856, -6.208], [-3.906, -3.91, -6.264], [-3.886, -0.007, -6.242], [-0.03, 0.018, -6.287], [-7.841, -5.881, -4.852], [-7.841, -1.96, -4.852], [-3.921, -5.881, -4.852], [-3.921, -1.96, -4.852], [-7.841, -9.802, -4.852], [-3.921, -9.802, -4.852], [-5.881, -9.802, -3.465], [-5.881, -5.881, -3.465], [-9.802, -9.802, -3.465], [-1.96, -5.881, -3.465], [-1.96, -1.96, -3.465], [-5.881, -1.96, -3.465], [-5.881, -7.841, -2.079], [-5.881, -3.921, -2.079], [-9.802, -7.841, -2.079], [-1.96, -3.921, -2.079], [-5.881, -11.762, -2.079], [-9.802, -11.762, -2.079], [-3.921, -11.762, -0.693], [-3.921, -7.841, -0.693], [-7.841, -11.762, -0.693], [-7.841, -7.841, -0.693], [-7.841, -3.921, -0.693], [-3.921, -3.921, -0.693], [-3.921, -9.802, 0.693], [-3.921, -5.881, 0.693], [-7.841, -9.802, 0.693], [-7.841, -5.881, 0.693], [-7.841, -1.96, 0.693], [-3.921, -1.96, 0.693], [-5.881, -1.96, 2.079], [-9.802, -9.802, 2.079], [-1.96, -1.96, 2.079], [-5.881, -9.802, 2.079], [-5.881, -5.881, 2.079], [-1.96, -5.881, 2.079], [-9.802, -11.762, 3.465], [-9.802, -7.841, 3.465], [-5.881, -11.762, 3.465], [-5.881, -7.841, 3.465], [-5.881, -3.921, 3.465], [-1.96, -3.921, 3.465], [-3.921, -3.921, 4.852], [-7.841, -11.762, 4.852], [-7.841, -3.921, 4.852], [-3.921, -11.762, 4.852], [-3.921, -7.841, 4.852], [-7.841, -7.841, 4.852], [-3.95, -2.002, 6.265], [-7.768, -9.805, 6.16], [-7.891, -1.942, 6.222], [-3.924, -9.792, 6.296], [-3.928, -5.877, 6.335], [-7.818, -5.876, 6.198], [-1.981, -2.03, 7.662], [-5.955, -2.046, 7.616], [-9.709, -5.853, 7.668], [-9.686, -9.818, 7.556], [-5.959, -5.831, 7.714], [-5.928, -9.752, 7.729], [-9.205, -7.869, 8.85], [-1.436, -3.938, 9.08], [-2.049, -0.057, 9.001], [-5.722, -0.081, 8.953], [-6.455, -3.896, 9.12], [-6.426, -7.735, 9.104], [-3.834, -11.04, 9.901], [-7.831, -9.947, 10.165], [-2.922, -4.225, 11.135], [-4.728, -9.112, 10.757], [-4.192, -6.517, 10.664], [-10.304, -8.301, 10.951], [-5.058, -3.208, 11.017], [-4.443, -0.88, 11.014], [-6.916, -1.103, 11.205], [-6.368, -7.108, 11.533], [-8.082, -3.409, 11.667], [-1.638, -0.108, 11.771], [-6.53, -9.288, 12.448], [-7.973, -5.92, 12.724], [-2.902, -2.237, 12.511], [-8.795, -8.493, 12.743], [-7.961, -11.27, 12.897], [-2.468, -6.098, 12.493], [-5.153, -5.051, 12.919], [-10.572, -10.8, 12.906], [-4.123, -8.034, 13.186], [-5.624, -2.042, 13.431], [-0.361, -1.405, 13.925], [-5.397, -10.419, 14.24], [-7.285, -4.207, 14.339], [-6.571, -7.362, 14.31], [-7.979, -9.675, 15.032], [-9.16, -6.792, 15.032], [-2.867, -0.974, 14.924], [-2.155, -3.942, 14.448], [-10.635, -9.225, 15.217], [-3.849, -6.244, 15.201], [-5.573, -0.24, 15.38], [-4.62, -3.324, 15.607], [-5.114, -8.573, 16.323], [-6.13, -5.551, 16.372], [-4.101, -11.464, 16.292], [-7.314, -2.551, 16.44], [-7.67, -7.83, 17.072], [-8.643, -4.915, 16.99], [-6.833, -11.052, 17.025], [-2.042, -2.317, 17.123], [-2.559, -7.468, 17.758], [-3.328, -4.563, 17.82], [-9.424, -10.361, 17.777], [-4.499, -1.553, 17.771], [-5.06, -6.834, 18.609], [-5.941, -3.763, 18.557], [-3.956, -9.829, 18.779], [-6.824, -0.828, 18.886], [-7.804, -6.248, 19.23], [-8.498, -3.347, 19.63], [-6.548, -9.239, 19.098], [-1.59, -0.412, 19.12]]}, "structure_relaxed_in_r2scan": {"lattice_angstrom": [[-7.841, 0.0, 0.0], [-3.921, -11.762, 0.0], [-0.973, 5.672, 35.687]], "species": ["Rh", "Rh", "Rh", "Rh", "Hf", "Hf", "Hf", "Hf", "Rh", "Rh", "Rh", "Rh", "Si", "Hf", "Hf", "Hf", "Si", "Rh", "Rh", "Rh", "Si", "Si", "Si", "Rh", "Si", "Ge", "Ge", "Ge", "Ge", "Ge", "Ge", "Ge", "Si", "Si", "Si", "Si", "Si", "Si", "Ge", "Ge", "Ge", "Ge", "Ge", "Ge", "Si", "Si", "Si", "Si", "Si", "Si", "Ge", "Ge", "Ge", "Ge", "Ge", "Ge", "Si", "Si", "Si", "Si", "Si", "Si", "Ge", "Ge", "Ge", "Ge", "Ge", "Ge", "Si", "Si", "Si", "Si", "Si", "Si", "Ge", "Ge", "Ge", "Ge", "Ge", "Ge", "Si", "Si", "Si", "Si", "Si", "Si", "Ge", "Ge", "Ge", "Ge", "Ge", "Ge", "Si", "Si", "Si", "Si", "Si", "Si", "Ge", "Ge", "Ge", "Ge", "Ge", "Ge", "Si", "Si", "Si", "Si", "Si", "Si", "Ge", "Ge", "Ge", "Ge", "Ge", "Ge", "Si", "Hf", "Si", "Rh", "Si", "Si", "Rh", "Si", "Rh", "Rh", "Hf", "Hf", "Si", "Si", "Rh", "Rh", "Rh", "Rh", "Hf", "Hf", "Hf", "Hf", "Rh", "Rh", "Rh", "Rh", "Hf", "Hf", "Hf", "Hf", "Rh", "Rh", "Rh", "Rh", "Hf", "Hf", "Hf", "Hf", "Rh", "Rh", "Rh", "Rh", "Hf", "Hf", "Hf", "Hf", "Rh", "Rh", "Rh", "Rh", "Hf", "Hf", "Hf", "Hf"], "cartesian_positions_angstrom": [[-3.037, -5.379, -15.78], [-4.113, -2.473, -15.833], [-10.007, -8.3, -15.63], [-9.319, -11.441, -15.447], [-6.812, -1.909, -14.891], [-4.639, -7.799, -14.776], [-4.091, -10.794, -14.844], [-5.451, -4.764, -14.496], [-1.65, -1.522, -14.451], [-7.499, -6.949, -14.256], [-8.316, -4.195, -14.274], [-6.928, -10.764, -14.041], [-2.83, -3.588, -13.898], [-2.238, -6.186, -13.34], [-9.373, -9.626, -13.224], [-4.225, -1.334, -13.191], [-6.833, -8.696, -12.9], [-7.209, -0.559, -12.565], [-4.749, -9.765, -12.548], [-5.268, -6.771, -12.468], [-6.705, -3.077, -12.4], [-5.645, -12.01, -12.44], [-7.393, -5.456, -12.392], [-4.422, -4.017, -12.148], [-3.318, -7.988, -11.707], [-9.198, -11.631, -11.136], [-7.864, -8.842, -10.528], [-4.017, -2.164, -10.487], [-3.894, -5.669, -10.456], [-7.736, -1.932, -10.478], [-7.816, -6.327, -10.202], [-3.894, -9.76, -10.202], [-1.976, -1.975, -9.191], [-9.631, -9.907, -9.13], [-6.013, -9.703, -9.085], [-1.995, -5.912, -8.983], [-5.868, -1.97, -8.961], [-5.813, -5.906, -8.965], [-2.0, 0.004, -7.752], [-1.946, -3.886, -7.677], [-9.843, -7.904, -7.637], [-5.89, -3.93, -7.599], [-5.854, -7.843, -7.565], [-5.847, -0.007, -7.587], [-7.867, -7.838, -6.246], [-7.854, -3.925, -6.237], [-3.907, -7.856, -6.204], [-3.903, -3.916, -6.252], [-3.891, -0.009, -6.236], [-0.028, 0.02, -6.283], [-7.841, -5.881, -4.852], [-7.841, -1.96, -4.852], [-3.921, -5.881, -4.852], [-3.921, -1.96, -4.852], [-7.841, -9.802, -4.852], [-3.921, -9.802, -4.852], [-5.881, -9.802, -3.465], [-5.881, -5.881, -3.465], [-9.802, -9.802, -3.465], [-1.96, -5.881, -3.465], [-1.96, -1.96, -3.465], [-5.881, -1.96, -3.465], [-5.881, -7.841, -2.079], [-5.881, -3.921, -2.079], [-9.802, -7.841, -2.079], [-1.96, -3.921, -2.079], [-5.881, -11.762, -2.079], [-9.802, -11.762, -2.079], [-3.921, -11.762, -0.693], [-3.921, -7.841, -0.693], [-7.841, -11.762, -0.693], [-7.841, -7.841, -0.693], [-7.841, -3.921, -0.693], [-3.921, -3.921, -0.693], [-3.921, -9.802, 0.693], [-3.921, -5.881, 0.693], [-7.841, -9.802, 0.693], [-7.841, -5.881, 0.693], [-7.841, -1.96, 0.693], [-3.921, -1.96, 0.693], [-5.881, -1.96, 2.079], [-9.802, -9.802, 2.079], [-1.96, -1.96, 2.079], [-5.881, -9.802, 2.079], [-5.881, -5.881, 2.079], [-1.96, -5.881, 2.079], [-9.802, -11.762, 3.465], [-9.802, -7.841, 3.465], [-5.881, -11.762, 3.465], [-5.881, -7.841, 3.465], [-5.881, -3.921, 3.465], [-1.96, -3.921, 3.465], [-3.921, -3.921, 4.852], [-7.841, -11.762, 4.852], [-7.841, -3.921, 4.852], [-3.921, -11.762, 4.852], [-3.921, -7.841, 4.852], [-7.841, -7.841, 4.852], [-3.943, -2.009, 6.263], [-7.794, -9.809, 6.175], [-7.886, -1.945, 6.229], [-3.956, -9.787, 6.272], [-3.92, -5.875, 6.329], [-7.813, -5.87, 6.203], [-1.978, -2.064, 7.671], [-5.942, -2.054, 7.624], [-9.709, -5.852, 7.676], [-9.733, -9.806, 7.552], [-5.943, -5.826, 7.713], [-5.93, -9.783, 7.722], [-9.224, -7.885, 8.848], [-1.41, -3.956, 9.118], [-2.053, -0.075, 8.993], [-5.678, -0.077, 8.948], [-6.452, -3.906, 9.155], [-6.476, -7.707, 9.101], [-3.854, -11.039, 9.848], [-7.787, -9.947, 10.146], [-2.921, -4.212, 11.203], [-4.754, -9.1, 10.658], [-4.208, -6.526, 10.54], [-10.325, -8.252, 10.944], [-5.025, -3.157, 11.017], [-4.432, -0.857, 11.04], [-6.897, -1.036, 11.18], [-6.373, -7.106, 11.526], [-8.04, -3.4, 11.684], [-1.618, -0.097, 11.795], [-6.532, -9.287, 12.44], [-7.997, -5.932, 12.707], [-2.869, -2.218, 12.541], [-8.807, -8.548, 12.707], [-7.899, -11.275, 12.886], [-2.482, -6.14, 12.45], [-5.166, -5.089, 12.891], [-10.544, -10.822, 12.904], [-4.162, -8.054, 13.137], [-5.619, -2.076, 13.422], [-0.341, -1.381, 13.963], [-5.379, -10.405, 14.221], [-7.26, -4.192, 14.322], [-6.621, -7.364, 14.292], [-7.969, -9.672, 15.02], [-9.195, -6.84, 15.025], [-2.845, -0.963, 14.947], [-2.14, -3.98, 14.426], [-10.644, -9.23, 15.166], [-3.913, -6.279, 15.132], [-5.57, -0.268, 15.342], [-4.601, -3.304, 15.595], [-5.088, -8.529, 16.309], [-6.117, -5.538, 16.374], [-4.026, -11.4, 16.293], [-7.279, -2.538, 16.478], [-7.661, -7.882, 17.116], [-8.634, -4.947, 16.984], [-6.746, -10.984, 17.008], [-2.005, -2.313, 17.11], [-2.538, -7.487, 17.803], [-3.295, -4.548, 17.822], [-9.331, -10.339, 17.816], [-4.44, -1.515, 17.763], [-4.979, -6.751, 18.658], [-5.865, -3.71, 18.581], [-3.843, -9.754, 18.817], [-6.709, -0.762, 18.932], [-7.73, -6.228, 19.217], [-8.421, -3.328, 19.627], [-6.451, -9.221, 19.114], [-1.494, -0.391, 19.115]]}}, {"contact_face": "(110)", "contact_strains_percent": [6.0, -3.1], "area_angstrom2": 76.9, "formula": "Ge40Hf29Rh31Si46", "electron_barrier_eV": 0.62, "hole_barrier_eV": 0.42, "interface_energy_J_per_m2": 0.27, "rough_electron_barriers_at_the_semiconductors_upper_and_lower_faces_from_the_field_in_its_middle_eV": [0.7, 0.54], "k_mesh": [6, 2, 1], "largest_force_eV_per_angstrom": 0.11, "relaxation_settled": true, "thickest_mixed_layer_angstrom": 1.0, "contact_atoms": 60, "contact_atoms_over_3.6_angstrom_from_the_semiconductors": 35, "structure_from_the_learned_potential": {"lattice_angstrom": [[3.921, 3.921, 0.0], [-11.762, 7.841, 0.0], [-2.777, -0.942, 36.997]], "species": ["Hf", "Hf", "Hf", "Rh", "Hf", "Rh", "Rh", "Rh", "Hf", "Rh", "Hf", "Rh", "Rh", "Rh", "Hf", "Rh", "Hf", "Hf", "Rh", "Hf", "Si", "Si", "Si", "Si", "Rh", "Si", "Si", "Ge", "Ge", "Ge", "Ge", "Ge", "Si", "Si", "Si", "Si", "Si", "Ge", "Ge", "Ge", "Ge", "Ge", "Si", "Si", "Si", "Si", "Si", "Ge", "Ge", "Ge", "Ge", "Ge", "Si", "Si", "Si", "Si", "Si", "Ge", "Ge", "Ge", "Ge", "Ge", "Si", "Si", "Si", "Si", "Si", "Ge", "Ge", "Ge", "Ge", "Ge", "Si", "Si", "Si", "Si", "Si", "Ge", "Ge", "Ge", "Ge", "Ge", "Si", "Si", "Si", "Si", "Si", "Ge", "Ge", "Ge", "Ge", "Ge", "Si", "Si", "Si", "Si", "Si", "Ge", "Ge", "Ge", "Ge", "Ge", "Si", "Si", "Si", "Si", "Hf", "Rh", "Hf", "Hf", "Hf", "Rh", "Si", "Rh", "Rh", "Rh", "Hf", "Rh", "Hf", "Hf", "Rh", "Rh", "Rh", "Hf", "Hf", "Rh", "Hf", "Rh", "Hf", "Rh", "Hf", "Rh", "Hf", "Rh", "Hf", "Rh", "Hf", "Rh", "Hf", "Rh", "Hf", "Rh", "Hf", "Rh", "Hf", "Rh"], "cartesian_positions_angstrom": [[-5.594, 10.502, -16.061], [-3.344, 4.35, -16.422], [-0.131, 3.876, -16.266], [0.96, 1.229, -16.191], [2.904, 3.226, -15.939], [-4.238, 6.856, -15.898], [-1.262, 6.257, -15.991], [-7.72, 8.718, -15.837], [-6.642, 5.309, -15.747], [-2.034, 1.904, -15.959], [-5.708, 8.062, -14.068], [-7.01, 11.13, -13.916], [-4.654, 4.53, -14.043], [-8.198, 6.64, -13.839], [-0.218, 1.908, -13.808], [-1.828, 4.134, -13.773], [0.318, 5.932, -13.782], [-2.866, 6.621, -13.662], [1.924, 3.792, -13.48], [-8.875, 9.15, -13.266], [-6.435, 5.407, -12.876], [-0.057, 3.938, -11.981], [-3.527, 4.121, -11.986], [3.731, 3.805, -11.847], [-5.931, 9.571, -11.753], [-7.291, 7.62, -11.708], [-4.169, 7.982, -11.702], [0.048, 5.976, -10.574], [-0.064, 1.952, -10.506], [-8.087, 9.727, -10.411], [-3.817, 5.94, -10.402], [-7.743, 5.909, -10.144], [-1.989, 1.971, -9.095], [-5.99, 9.805, -9.074], [-1.857, 5.945, -9.069], [1.808, 1.941, -8.99], [-5.731, 5.834, -8.92], [-1.928, 3.941, -7.698], [1.922, 3.944, -7.658], [-9.87, 7.818, -7.624], [-5.871, 7.855, -7.636], [-1.89, 7.809, -7.567], [-0.048, -0.002, -6.238], [-3.908, 7.85, -6.242], [-7.86, 7.836, -6.263], [-0.014, 3.924, -6.249], [-3.852, 3.921, -6.229], [0.0, 1.96, -4.852], [-7.841, 5.881, -4.852], [-7.841, 9.802, -4.852], [0.0, 5.881, -4.852], [-3.921, 5.881, -4.852], [-5.881, 9.802, -3.465], [-1.96, 5.881, -3.465], [-5.881, 5.881, -3.465], [1.96, 1.96, -3.465], [-1.96, 1.96, -3.465], [-9.802, 7.841, -2.079], [-5.881, 3.921, -2.079], [-5.881, 7.841, -2.079], [1.96, 3.921, -2.079], [-1.96, 3.921, -2.079], [-3.921, 7.841, -0.693], [0.0, 3.921, -0.693], [-3.921, 3.921, -0.693], [-7.841, 7.841, -0.693], [0.0, 0.0, -0.693], [-7.841, 5.881, 0.693], [0.0, 5.881, 0.693], [-3.921, 5.881, 0.693], [-7.841, 9.802, 0.693], [0.0, 1.96, 0.693], [-1.96, 5.881, 2.079], [1.96, 1.96, 2.079], [-1.96, 1.96, 2.079], [-5.881, 5.881, 2.079], [-5.881, 9.802, 2.079], [-5.881, 3.921, 3.465], [1.96, 3.921, 3.465], [-1.96, 3.921, 3.465], [-5.881, 7.841, 3.465], [-9.802, 7.841, 3.465], [0.0, 3.921, 4.852], [-7.841, 7.841, 4.852], [0.0, 0.0, 4.852], [-3.921, 3.921, 4.852], [-3.921, 7.841, 4.852], [0.048, 5.875, 6.209], [-7.874, 9.811, 6.29], [0.003, 1.962, 6.281], [-3.886, 5.871, 6.252], [-7.885, 5.883, 6.187], [-5.937, 5.845, 7.531], [-1.862, 5.833, 7.619], [-1.976, 1.934, 7.669], [-5.865, 9.847, 7.639], [1.926, 1.983, 7.757], [-1.938, 7.829, 8.925], [-5.911, 7.805, 8.878], [-1.918, 3.891, 9.052], [1.9, 3.987, 9.15], [-9.886, 7.834, 9.119], [-3.938, 7.071, 10.074], [-3.924, 4.65, 10.2], [-7.733, 7.995, 10.439], [-0.128, 3.835, 10.719], [-7.973, 10.717, 10.831], [-9.807, 7.896, 11.741], [-6.026, 4.05, 11.955], [-5.425, 8.658, 11.857], [-2.588, 3.289, 12.292], [1.953, 4.578, 11.728], [0.216, 1.746, 11.996], [-0.898, 5.585, 12.234], [-3.98, 5.989, 12.234], [-7.243, 6.426, 12.171], [3.764, 3.437, 13.914], [1.825, 1.634, 14.102], [0.489, 4.119, 13.866], [-8.81, 6.949, 14.133], [-3.725, 8.246, 14.235], [-1.204, 1.95, 14.126], [-4.567, 3.925, 14.271], [-2.364, 5.638, 14.544], [-5.667, 6.326, 14.298], [-6.775, 8.843, 14.285], [-2.003, 7.925, 16.739], [-4.189, 6.224, 16.527], [-3.079, 2.593, 16.012], [-0.86, 4.249, 16.271], [-5.265, 8.662, 16.534], [-7.284, 6.637, 16.581], [-8.427, 9.148, 16.48], [-10.396, 7.204, 16.434], [0.213, 1.852, 16.318], [2.194, 3.805, 16.28], [-2.656, 4.981, 18.243], [-4.366, 2.733, 18.49], [0.534, 4.26, 18.565], [-1.384, 2.24, 18.509], [-5.541, 6.263, 18.88], [-3.867, 8.402, 18.728], [-8.768, 6.931, 19.119], [-6.897, 8.919, 18.715], [3.765, 3.731, 18.688], [1.758, 1.741, 18.691]]}, "structure_relaxed_in_r2scan": {"lattice_angstrom": [[3.921, 3.921, 0.0], [-11.762, 7.841, 0.0], [-2.613, -0.89, 37.046]], "species": ["Hf", "Hf", "Hf", "Rh", "Hf", "Rh", "Rh", "Rh", "Hf", "Rh", "Hf", "Rh", "Rh", "Rh", "Hf", "Rh", "Hf", "Hf", "Rh", "Hf", "Si", "Si", "Si", "Si", "Rh", "Si", "Si", "Ge", "Ge", "Ge", "Ge", "Ge", "Si", "Si", "Si", "Si", "Si", "Ge", "Ge", "Ge", "Ge", "Ge", "Si", "Si", "Si", "Si", "Si", "Ge", "Ge", "Ge", "Ge", "Ge", "Si", "Si", "Si", "Si", "Si", "Ge", "Ge", "Ge", "Ge", "Ge", "Si", "Si", "Si", "Si", "Si", "Ge", "Ge", "Ge", "Ge", "Ge", "Si", "Si", "Si", "Si", "Si", "Ge", "Ge", "Ge", "Ge", "Ge", "Si", "Si", "Si", "Si", "Si", "Ge", "Ge", "Ge", "Ge", "Ge", "Si", "Si", "Si", "Si", "Si", "Ge", "Ge", "Ge", "Ge", "Ge", "Si", "Si", "Si", "Si", "Hf", "Rh", "Hf", "Hf", "Hf", "Rh", "Si", "Rh", "Rh", "Rh", "Hf", "Rh", "Hf", "Hf", "Rh", "Rh", "Rh", "Hf", "Hf", "Rh", "Hf", "Rh", "Hf", "Rh", "Hf", "Rh", "Hf", "Rh", "Hf", "Rh", "Hf", "Rh", "Hf", "Rh", "Hf", "Rh", "Hf", "Rh", "Hf", "Rh"], "cartesian_positions_angstrom": [[-5.668, 10.489, -16.125], [-3.424, 4.287, -16.509], [-0.182, 3.826, -16.328], [0.856, 1.215, -16.259], [2.81, 3.215, -15.922], [-4.272, 6.765, -15.946], [-1.291, 6.202, -16.118], [-7.78, 8.72, -15.919], [-6.727, 5.227, -15.826], [-2.088, 1.867, -15.986], [-5.784, 7.974, -14.21], [-7.071, 11.211, -13.966], [-4.734, 4.399, -14.103], [-8.31, 6.513, -13.921], [-0.183, 1.954, -13.796], [-1.869, 4.094, -13.778], [0.291, 5.848, -13.826], [-2.931, 6.545, -13.685], [1.937, 3.754, -13.412], [-8.823, 9.073, -13.32], [-6.451, 5.375, -12.938], [-0.084, 3.957, -11.931], [-3.596, 4.086, -12.031], [3.732, 3.813, -11.841], [-6.189, 9.436, -11.984], [-7.241, 7.389, -11.818], [-4.287, 7.978, -11.753], [0.029, 5.972, -10.563], [-0.033, 1.964, -10.526], [-7.873, 9.942, -10.224], [-3.871, 5.925, -10.451], [-7.826, 5.846, -10.158], [-1.973, 1.956, -9.107], [-5.912, 9.853, -8.875], [-1.905, 5.935, -9.087], [1.872, 1.927, -9.028], [-5.785, 5.821, -8.946], [-1.93, 3.932, -7.708], [1.939, 3.932, -7.673], [-9.825, 7.887, -7.541], [-5.864, 7.822, -7.606], [-1.901, 7.803, -7.581], [-0.045, 0.004, -6.228], [-3.895, 7.842, -6.233], [-7.828, 7.845, -6.22], [-0.006, 3.922, -6.26], [-3.86, 3.916, -6.241], [0.0, 1.96, -4.852], [-7.841, 5.881, -4.852], [-7.841, 9.802, -4.852], [0.0, 5.881, -4.852], [-3.921, 5.881, -4.852], [-5.881, 9.802, -3.465], [-1.96, 5.881, -3.465], [-5.881, 5.881, -3.465], [1.96, 1.96, -3.465], [-1.96, 1.96, -3.465], [-9.802, 7.841, -2.079], [-5.881, 3.921, -2.079], [-5.881, 7.841, -2.079], [1.96, 3.921, -2.079], [-1.96, 3.921, -2.079], [-3.921, 7.841, -0.693], [0.0, 3.921, -0.693], [-3.921, 3.921, -0.693], [-7.841, 7.841, -0.693], [0.0, 0.0, -0.693], [-7.841, 5.881, 0.693], [0.0, 5.881, 0.693], [-3.921, 5.881, 0.693], [-7.841, 9.802, 0.693], [0.0, 1.96, 0.693], [-1.96, 5.881, 2.079], [1.96, 1.96, 2.079], [-1.96, 1.96, 2.079], [-5.881, 5.881, 2.079], [-5.881, 9.802, 2.079], [-5.881, 3.921, 3.465], [1.96, 3.921, 3.465], [-1.96, 3.921, 3.465], [-5.881, 7.841, 3.465], [-9.802, 7.841, 3.465], [0.0, 3.921, 4.852], [-7.841, 7.841, 4.852], [0.0, 0.0, 4.852], [-3.921, 3.921, 4.852], [-3.921, 7.841, 4.852], [0.035, 5.877, 6.2], [-7.903, 9.802, 6.297], [0.009, 1.961, 6.256], [-3.893, 5.87, 6.264], [-7.885, 5.888, 6.187], [-5.942, 5.866, 7.544], [-1.86, 5.837, 7.617], [-1.968, 1.94, 7.621], [-5.881, 9.849, 7.619], [1.886, 1.946, 7.768], [-1.925, 7.84, 8.931], [-5.92, 7.836, 8.893], [-1.849, 3.871, 9.042], [2.069, 3.996, 9.092], [-9.96, 7.786, 9.161], [-3.936, 7.056, 10.042], [-3.876, 4.662, 10.161], [-7.788, 7.949, 10.405], [-0.109, 3.766, 10.734], [-8.288, 10.589, 10.997], [-9.949, 7.796, 11.712], [-6.01, 4.044, 11.936], [-5.515, 8.667, 11.813], [-2.666, 3.35, 12.406], [1.841, 4.823, 11.626], [0.211, 1.693, 11.967], [-0.943, 5.557, 12.231], [-3.974, 6.01, 12.194], [-7.286, 6.334, 12.087], [3.846, 3.474, 13.953], [1.962, 1.667, 14.01], [0.552, 4.156, 13.842], [-8.737, 6.978, 14.063], [-3.706, 8.271, 14.228], [-1.142, 1.977, 14.096], [-4.582, 3.957, 14.291], [-2.346, 5.68, 14.576], [-5.65, 6.345, 14.239], [-6.716, 8.871, 14.284], [-1.97, 7.952, 16.746], [-4.18, 6.247, 16.508], [-3.013, 2.61, 16.02], [-0.783, 4.256, 16.26], [-5.204, 8.698, 16.489], [-7.227, 6.66, 16.53], [-8.377, 9.152, 16.456], [-10.338, 7.26, 16.381], [0.288, 1.9, 16.285], [2.272, 3.834, 16.295], [-2.591, 4.999, 18.232], [-4.266, 2.743, 18.489], [0.598, 4.259, 18.59], [-1.3, 2.253, 18.493], [-5.489, 6.311, 18.848], [-3.818, 8.458, 18.71], [-8.673, 6.964, 19.146], [-6.845, 9.019, 18.649], [3.842, 3.76, 18.663], [1.829, 1.765, 18.65]]}}, {"contact_face": "(110)", "contact_strains_percent": [4.4, -1.6], "area_angstrom2": 92.2, "formula": "Ge50Hf35Rh37Si54", "electron_barrier_eV": 0.61, "hole_barrier_eV": 0.43, "interface_energy_J_per_m2": 0.4, "rough_electron_barriers_at_the_semiconductors_upper_and_lower_faces_from_the_field_in_its_middle_eV": [0.71, 0.51], "k_mesh": [6, 2, 1], "largest_force_eV_per_angstrom": 0.084, "relaxation_settled": true, "thickest_mixed_layer_angstrom": 1.4, "contact_atoms": 72, "contact_atoms_over_3.6_angstrom_from_the_semiconductors": 41, "structure_from_the_learned_potential": {"lattice_angstrom": [[3.921, 3.921, 0.0], [-11.762, 11.762, 0.0], [4.98, -4.437, 37.134]], "species": ["Hf", "Hf", "Hf", "Hf", "Hf", "Rh", "Rh", "Hf", "Rh", "Rh", "Rh", "Rh", "Rh", "Rh", "Rh", "Hf", "Rh", "Rh", "Hf", "Rh", "Hf", "Hf", "Hf", "Hf", "Ge", "Si", "Si", "Si", "Si", "Si", "Si", "Rh", "Ge", "Ge", "Ge", "Ge", "Ge", "Ge", "Si", "Si", "Si", "Si", "Si", "Si", "Ge", "Ge", "Ge", "Ge", "Ge", "Ge", "Si", "Si", "Si", "Si", "Si", "Si", "Ge", "Ge", "Ge", "Ge", "Ge", "Ge", "Si", "Si", "Si", "Si", "Si", "Si", "Ge", "Ge", "Ge", "Ge", "Ge", "Ge", "Si", "Si", "Si", "Si", "Si", "Si", "Ge", "Ge", "Ge", "Ge", "Ge", "Ge", "Si", "Si", "Si", "Si", "Si", "Si", "Ge", "Ge", "Ge", "Ge", "Ge", "Ge", "Si", "Si", "Si", "Si", "Si", "Si", "Ge", "Ge", "Ge", "Ge", "Ge", "Ge", "Si", "Si", "Si", "Si", "Si", "Si", "Ge", "Ge", "Ge", "Ge", "Ge", "Ge", "Si", "Si", "Ge", "Si", "Si", "Rh", "Hf", "Hf", "Rh", "Hf", "Hf", "Hf", "Si", "Si", "Rh", "Rh", "Rh", "Rh", "Rh", "Hf", "Hf", "Rh", "Rh", "Hf", "Hf", "Hf", "Hf", "Rh", "Rh", "Rh", "Rh", "Rh", "Rh", "Rh", "Rh", "Rh", "Hf", "Hf", "Hf", "Hf", "Hf", "Hf", "Rh", "Rh", "Rh", "Rh", "Rh", "Rh", "Hf", "Hf", "Hf", "Hf", "Hf", "Hf"], "cartesian_positions_angstrom": [[-3.334, 8.364, -16.276], [-9.759, 10.332, -15.981], [-3.921, 3.832, -16.013], [2.709, 3.028, -16.013], [-0.537, 3.534, -15.967], [-7.858, 12.293, -15.939], [-5.183, 6.235, -15.962], [-6.707, 9.26, -15.736], [0.743, 1.058, -15.956], [-4.304, 10.831, -15.818], [1.573, 5.525, -15.818], [-2.058, 5.832, -15.938], [-4.666, 8.426, -14.024], [-7.45, 14.529, -13.889], [1.055, 3.315, -13.872], [-5.945, 11.831, -13.926], [-8.442, 10.254, -13.749], [-1.822, 8.079, -13.735], [-0.204, 5.818, -13.61], [-1.932, 3.715, -13.619], [-3.598, 5.964, -13.7], [-9.4, 12.662, -13.564], [-2.92, 10.605, -13.604], [-0.857, 1.274, -13.441], [-6.336, 9.399, -12.634], [-3.905, 3.955, -11.953], [-3.504, 8.088, -11.959], [-0.229, 3.723, -11.867], [-4.281, 12.001, -11.692], [-7.569, 11.615, -11.668], [-11.056, 11.732, -11.601], [-6.189, 13.5, -11.428], [-8.767, 13.841, -11.166], [-3.854, 6.005, -10.555], [-0.073, 5.832, -10.518], [-3.79, 9.931, -10.406], [-0.186, 1.871, -10.316], [-7.753, 9.901, -10.051], [1.861, 1.972, -9.055], [-1.977, 5.896, -9.089], [-5.764, 5.956, -9.067], [-5.945, 13.686, -9.044], [1.795, 5.84, -9.013], [-5.682, 9.785, -8.925], [-9.845, 11.747, -7.677], [-1.918, 7.869, -7.694], [-1.999, 3.926, -7.673], [1.903, 3.898, -7.619], [-5.864, 11.772, -7.601], [-5.798, 7.83, -7.577], [-7.814, 7.85, -6.234], [-7.868, 11.755, -6.26], [-0.003, 7.847, -6.249], [-3.847, 7.843, -6.231], [-0.024, 0.007, -6.252], [-0.047, 3.912, -6.243], [-7.841, 9.802, -4.852], [-7.841, 13.722, -4.852], [-3.921, 5.881, -4.852], [-3.921, 9.802, -4.852], [0.0, 1.96, -4.852], [0.0, 5.881, -4.852], [-5.881, 5.881, -3.465], [-5.881, 9.802, -3.465], [1.96, 5.881, -3.465], [-1.96, 5.881, -3.465], [-9.802, 9.802, -3.465], [1.96, 1.96, -3.465], [-5.881, 7.841, -2.079], [-5.881, 11.762, -2.079], [-1.96, 3.921, -2.079], [-1.96, 7.841, -2.079], [-9.802, 11.762, -2.079], [1.96, 3.921, -2.079], [0.0, 7.841, -0.693], [-3.921, 7.841, -0.693], [0.0, 0.0, -0.693], [0.0, 3.921, -0.693], [-3.921, 11.762, -0.693], [-7.841, 11.762, -0.693], [-3.921, 5.881, 0.693], [-3.921, 9.802, 0.693], [0.0, 1.96, 0.693], [0.0, 5.881, 0.693], [-7.841, 9.802, 0.693], [-7.841, 13.722, 0.693], [1.96, 5.881, 2.079], [-1.96, 5.881, 2.079], [-9.802, 9.802, 2.079], [1.96, 1.96, 2.079], [-5.881, 5.881, 2.079], [-5.881, 9.802, 2.079], [-1.96, 3.921, 3.465], [-1.96, 7.841, 3.465], [-9.802, 11.762, 3.465], [1.96, 3.921, 3.465], [-5.881, 7.841, 3.465], [-5.881, 11.762, 3.465], [0.0, 0.0, 4.852], [0.0, 3.921, 4.852], [-3.921, 11.762, 4.852], [-7.841, 11.762, 4.852], [0.0, 7.841, 4.852], [-3.921, 7.841, 4.852], [0.018, 1.953, 6.241], [-0.036, 5.883, 6.215], [-7.844, 9.804, 6.284], [-7.8, 13.718, 6.18], [-3.961, 5.886, 6.29], [-3.887, 9.797, 6.261], [1.923, 5.848, 7.569], [-9.711, 13.735, 7.567], [-1.965, 5.896, 7.646], [-5.941, 13.653, 7.666], [-5.837, 9.843, 7.64], [-5.909, 5.925, 7.767], [-9.799, 11.787, 8.904], [-1.902, 3.87, 8.93], [1.963, 3.906, 8.979], [-5.782, 11.735, 9.133], [-6.055, 7.961, 9.121], [-1.969, 7.804, 9.119], [0.036, 3.085, 10.203], [-7.986, 10.905, 10.179], [0.035, 0.502, 10.392], [0.107, 7.634, 10.357], [-4.013, 8.135, 10.532], [-7.947, 8.568, 10.763], [-9.188, 12.67, 11.909], [-1.523, 4.658, 11.908], [-2.346, 7.185, 11.956], [-6.058, 10.824, 11.955], [-4.688, 5.596, 12.048], [1.681, 4.197, 12.165], [-6.064, 7.875, 11.916], [-9.426, 9.818, 12.155], [-3.631, 9.863, 12.085], [-0.142, 2.131, 12.427], [-7.616, 14.834, 12.514], [0.464, 6.554, 12.391], [-3.043, 5.274, 14.235], [-4.26, 8.133, 14.054], [-7.729, 8.45, 13.972], [-8.986, 11.022, 14.285], [0.019, 4.495, 14.36], [-1.158, 7.267, 14.354], [-7.069, 12.894, 14.276], [-1.928, 2.661, 14.548], [1.48, 2.059, 14.665], [-2.096, 9.983, 14.447], [3.176, 4.284, 14.724], [-5.758, 10.447, 14.545], [-0.325, 2.646, 16.752], [-8.581, 12.982, 16.643], [0.488, 7.174, 16.828], [-5.792, 8.226, 16.545], [-2.626, 7.766, 16.646], [-5.476, 12.677, 16.585], [1.804, 4.356, 16.988], [-10.745, 11.22, 16.488], [-1.401, 5.146, 16.669], [-3.914, 10.308, 16.474], [-4.552, 5.761, 16.593], [-7.401, 10.556, 16.53], [3.498, 3.373, 18.861], [-9.088, 10.938, 18.883], [-0.083, 4.911, 18.923], [-2.33, 10.036, 18.816], [-3.081, 5.571, 18.962], [-5.61, 10.437, 18.732], [1.296, 1.65, 18.703], [-7.027, 12.818, 18.848], [-1.721, 2.777, 19.064], [-4.291, 8.064, 18.838], [-1.022, 7.389, 19.16], [-7.631, 8.559, 18.862]]}, "structure_relaxed_in_r2scan": {"lattice_angstrom": [[3.921, 3.921, 0.0], [-11.762, 11.762, 0.0], [5.026, -4.526, 37.081]], "species": ["Hf", "Hf", "Hf", "Hf", "Hf", "Rh", "Rh", "Hf", "Rh", "Rh", "Rh", "Rh", "Rh", "Rh", "Rh", "Hf", "Rh", "Rh", "Hf", "Rh", "Hf", "Hf", "Hf", "Hf", "Ge", "Si", "Si", "Si", "Si", "Si", "Si", "Rh", "Ge", "Ge", "Ge", "Ge", "Ge", "Ge", "Si", "Si", "Si", "Si", "Si", "Si", "Ge", "Ge", "Ge", "Ge", "Ge", "Ge", "Si", "Si", "Si", "Si", "Si", "Si", "Ge", "Ge", "Ge", "Ge", "Ge", "Ge", "Si", "Si", "Si", "Si", "Si", "Si", "Ge", "Ge", "Ge", "Ge", "Ge", "Ge", "Si", "Si", "Si", "Si", "Si", "Si", "Ge", "Ge", "Ge", "Ge", "Ge", "Ge", "Si", "Si", "Si", "Si", "Si", "Si", "Ge", "Ge", "Ge", "Ge", "Ge", "Ge", "Si", "Si", "Si", "Si", "Si", "Si", "Ge", "Ge", "Ge", "Ge", "Ge", "Ge", "Si", "Si", "Si", "Si", "Si", "Si", "Ge", "Ge", "Ge", "Ge", "Ge", "Ge", "Si", "Si", "Ge", "Si", "Si", "Rh", "Hf", "Hf", "Rh", "Hf", "Hf", "Hf", "Si", "Si", "Rh", "Rh", "Rh", "Rh", "Rh", "Hf", "Hf", "Rh", "Rh", "Hf", "Hf", "Hf", "Hf", "Rh", "Rh", "Rh", "Rh", "Rh", "Rh", "Rh", "Rh", "Rh", "Hf", "Hf", "Hf", "Hf", "Hf", "Hf", "Rh", "Rh", "Rh", "Rh", "Rh", "Rh", "Hf", "Hf", "Hf", "Hf", "Hf", "Hf"], "cartesian_positions_angstrom": [[-3.38, 8.408, -16.274], [-9.673, 10.408, -15.965], [-3.932, 3.956, -16.026], [2.745, 3.092, -15.977], [-0.618, 3.489, -15.97], [-7.8, 12.474, -15.936], [-5.203, 6.296, -16.023], [-6.735, 9.266, -15.702], [0.802, 1.125, -15.979], [-4.334, 10.847, -15.809], [1.377, 5.493, -15.94], [-2.001, 5.875, -15.89], [-4.713, 8.364, -14.006], [-7.4, 14.661, -13.847], [1.006, 3.355, -13.905], [-5.932, 11.912, -13.947], [-8.432, 10.334, -13.729], [-1.844, 8.066, -13.696], [-0.232, 5.827, -13.66], [-1.94, 3.703, -13.559], [-3.624, 5.959, -13.673], [-9.31, 12.8, -13.465], [-2.971, 10.59, -13.579], [-0.866, 1.247, -13.415], [-6.332, 9.443, -12.63], [-3.922, 3.943, -11.927], [-3.534, 8.097, -11.952], [-0.188, 3.718, -11.882], [-4.305, 12.008, -11.692], [-7.461, 11.586, -11.642], [-10.96, 11.778, -11.535], [-6.172, 13.513, -11.385], [-8.695, 13.9, -11.057], [-3.856, 5.995, -10.54], [-0.056, 5.832, -10.518], [-3.814, 9.93, -10.39], [-0.133, 1.912, -10.29], [-7.744, 9.918, -10.012], [1.887, 1.988, -8.981], [-1.965, 5.888, -9.081], [-5.778, 5.944, -9.056], [-5.95, 13.691, -9.019], [1.821, 5.841, -9.014], [-5.697, 9.749, -8.886], [-9.848, 11.743, -7.652], [-1.922, 7.859, -7.687], [-1.989, 3.925, -7.669], [1.911, 3.924, -7.589], [-5.87, 11.765, -7.597], [-5.803, 7.804, -7.55], [-7.82, 7.845, -6.226], [-7.865, 11.749, -6.25], [0.001, 7.844, -6.249], [-3.848, 7.838, -6.222], [-0.021, 0.011, -6.234], [-0.044, 3.915, -6.235], [-7.841, 9.802, -4.852], [-7.841, 13.722, -4.852], [-3.921, 5.881, -4.852], [-3.921, 9.802, -4.852], [0.0, 1.96, -4.852], [0.0, 5.881, -4.852], [-5.881, 5.881, -3.465], [-5.881, 9.802, -3.465], [1.96, 5.881, -3.465], [-1.96, 5.881, -3.465], [-9.802, 9.802, -3.465], [1.96, 1.96, -3.465], [-5.881, 7.841, -2.079], [-5.881, 11.762, -2.079], [-1.96, 3.921, -2.079], [-1.96, 7.841, -2.079], [-9.802, 11.762, -2.079], [1.96, 3.921, -2.079], [0.0, 7.841, -0.693], [-3.921, 7.841, -0.693], [0.0, 0.0, -0.693], [0.0, 3.921, -0.693], [-3.921, 11.762, -0.693], [-7.841, 11.762, -0.693], [-3.921, 5.881, 0.693], [-3.921, 9.802, 0.693], [0.0, 1.96, 0.693], [0.0, 5.881, 0.693], [-7.841, 9.802, 0.693], [-7.841, 13.722, 0.693], [1.96, 5.881, 2.079], [-1.96, 5.881, 2.079], [-9.802, 9.802, 2.079], [1.96, 1.96, 2.079], [-5.881, 5.881, 2.079], [-5.881, 9.802, 2.079], [-1.96, 3.921, 3.465], [-1.96, 7.841, 3.465], [-9.802, 11.762, 3.465], [1.96, 3.921, 3.465], [-5.881, 7.841, 3.465], [-5.881, 11.762, 3.465], [0.0, 0.0, 4.852], [0.0, 3.921, 4.852], [-3.921, 11.762, 4.852], [-7.841, 11.762, 4.852], [0.0, 7.841, 4.852], [-3.921, 7.841, 4.852], [0.011, 1.957, 6.244], [-0.021, 5.886, 6.198], [-7.845, 9.807, 6.277], [-7.808, 13.719, 6.166], [-3.966, 5.881, 6.292], [-3.887, 9.796, 6.25], [1.923, 5.862, 7.57], [-9.713, 13.75, 7.551], [-1.947, 5.894, 7.611], [-5.952, 13.662, 7.636], [-5.837, 9.841, 7.622], [-5.917, 5.916, 7.768], [-9.799, 11.795, 8.882], [-1.895, 3.898, 8.916], [1.967, 3.916, 8.968], [-5.794, 11.746, 9.088], [-6.053, 7.954, 9.095], [-1.943, 7.784, 9.113], [0.036, 3.099, 10.141], [-8.004, 10.883, 10.148], [0.053, 0.523, 10.379], [0.119, 7.738, 10.344], [-4.088, 8.103, 10.577], [-7.958, 8.57, 10.713], [-9.164, 12.639, 11.915], [-1.568, 4.673, 11.858], [-2.289, 7.195, 11.763], [-6.07, 10.891, 11.909], [-4.759, 5.662, 12.034], [1.698, 4.211, 12.108], [-6.119, 7.937, 11.898], [-9.394, 9.827, 12.13], [-3.593, 9.884, 12.054], [-0.091, 2.175, 12.358], [-7.642, 14.761, 12.516], [0.434, 6.488, 12.276], [-3.018, 5.412, 14.242], [-4.239, 8.177, 13.976], [-7.734, 8.396, 14.005], [-8.96, 11.049, 14.234], [0.042, 4.579, 14.347], [-1.114, 7.341, 14.245], [-7.04, 12.886, 14.284], [-1.915, 2.714, 14.428], [1.498, 2.125, 14.633], [-2.087, 10.063, 14.44], [3.204, 4.38, 14.643], [-5.8, 10.393, 14.496], [-0.345, 2.674, 16.681], [-8.581, 12.972, 16.611], [0.489, 7.172, 16.678], [-5.901, 8.246, 16.583], [-2.603, 7.75, 16.587], [-5.394, 12.616, 16.54], [1.83, 4.378, 16.91], [-10.776, 11.245, 16.404], [-1.395, 5.171, 16.586], [-3.936, 10.224, 16.443], [-4.559, 5.776, 16.558], [-7.418, 10.583, 16.495], [3.515, 3.374, 18.831], [-9.036, 10.894, 18.832], [-0.061, 4.916, 18.846], [-2.337, 10.017, 18.795], [-3.062, 5.568, 18.88], [-5.612, 10.467, 18.804], [1.278, 1.656, 18.62], [-7.029, 12.836, 18.798], [-1.72, 2.787, 18.983], [-4.262, 8.04, 18.809], [-0.985, 7.383, 19.126], [-7.604, 8.519, 18.801]]}}], "notes_on_the_results": {"notes": ["in 1 of its 4 cells the two crystals have mixed, so the interface isn't abrupt: the barrier there is that of the mixed layer found, and not of the contact's own crystal and face, and the interface energy includes the heat of that reaction, as far as this thin cell and short search let it go", "the search could add or remove atoms at the chemical potentials given, as if from a reservoir, and the interface energy includes what that gained; had the two crystals been their only source, with pure elements left over, the same cells would give 0.59 J/m², or less if those elements reacted in turn"]}, "run_times": ["structure search with the learned potential PET-MAD, 6 runs (146 to 178 atoms): 465 to 938 s each on 16 vCPUs (AMD EPYC, Intel Xeon).", "r²SCAN relaxation in our DFT code, 4 runs (146 to 176 atoms): 553 to 1,223 s each on 16 vCPUs (AMD EPYC, Intel Xeon).", "r²SCAN single point in our DFT code (167 atoms): 935 s on 16 vCPUs (AMD EPYC).", "r²SCAN single point in our DFT code, 2 runs (146 to 170 atoms): 222 to 231 s each on 16 vCPUs (AMD EPYC, Intel Xeon).", "r²SCAN single point in our DFT code (176 atoms): 193 s on 60 vCPUs (AMD EPYC)."]}